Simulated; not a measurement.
{"formula": "HfRh3", "space_group": "Pm-3m", "property": "surface energy and work function", "of": {"face": "(1 0 0)", "terminations": ["HfRh, with 2 Rh at 1.96 Å beneath it as cut", "2 Rh, with HfRh at 1.96 Å beneath it as cut"]}, "method": {"name": "r²SCAN on a slab", "program": "dft", "known_error": "In our r²SCAN tests, work functions were 0.2 eV too low on average and up to 0.7 (37 faces of 16 crystals), and five elements' mean surface energies within 21% of measurement; compounds' are untested."}, "notes": ["The surface stress is rough: in our test on one face of a metal, it went from 0.8 to 1.9 N/m with the mesh and the thickness.", "The cut breaks 26.1 Hf–Rh (2.77 Å) and 26.1 Rh–Rh (2.77 Å) bonds per nm², for the two new faces together.", "The slab's two sides differ, so its energy and stress are their means, and any pair of numbers is in the order of the terminations.", "The slab is bare and stoichiometric. A learned potential (PET-OMat) chose its cut and starting positions, from which r²SCAN relaxed it, with its middle held. A reconstruction may have been missed, and no other thickness was tried.", "The values leave out spin–orbit coupling."], "structure": {"cell": {"a": 3.916}, "sites": [["Hf", "1a", 0, 0, 0], ["Rh", "3c", 0, 0.5, 0.5]], "relaxed_in": "r²SCAN", "starting_structure": "a measured one from the Crystallography Open Database", "slab": {"atoms": 16, "thickness_A": 15.7, "surface_cell": {"a": 3.92, "b": 3.92, "gamma": 90.0}}}, "values": {"mean_surface_energy_J_per_m2": 2.56, "work_function_eV": [4.61, 4.71], "mean_tensile_surface_stress_averaged_over_directions_N_per_m": 2.4, "outer_atoms_move_out_from_slab_middle_A": [{"Hf": -0.12, "Rh": 0.0}, {"Rh": -0.09}]}, "ground_state": {"method": "r²SCAN", "program": "dft", "energy_above_hull_meV_per_atom": 0, "magnetic_order": "none"}, "run_times": {"this_property": ["The learned potential PET-OMat, first guess at the structure, which DFT may not use (4 atoms): 13 s on 4 vCPUs (AMD EPYC).", "The learned potential PET-OMat, screening and relaxations of candidate slabs, 3 runs (at most 112 atoms): from 30 s (1 face) to 79 s (8 faces) on 16 vCPUs (AMD EPYC), summing to 2.4 min.", "r²SCAN relaxation in a fixed cell, 4 runs (cell with vacuum): from 19 s (16 atoms, 100 k-points, 5 steps) to 86 s (48 atoms, 35 k-points, 6 steps) on 16 vCPUs (AMD EPYC), summing to 2.9 min.", "r²SCAN single point, 3 runs (cell with vacuum): from 26 s (28 atoms, 100 k-points) to 86 s (48 atoms, 70 k-points) on 16 vCPUs (AMD EPYC), summing to 2.8 min.", "r²SCAN single point, 5 runs: from 16 s (4 atoms, 3,332 k-points) to 47 s (16 atoms, 196 k-points, cell with vacuum) on 4 vCPUs (AMD EPYC), summing to 2.9 min.", "Together these used 2.4 vCPU-hours.", "These runs were for 4 cuts of its faces together."]}}